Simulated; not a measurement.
{"what": "The passage of one Ni atom through monolayer 1H-WSe₂ with two Se vacancies, one in each face and as close as they can be.", "series": ["Metals through monolayer 1H-WSe₂ with two Se vacancies, one in each face and as close as they can be (the metal changes)", "Ni through openings in monolayer 1H-WSe₂ (the opening changes)", "Ni through sheets with two chalcogen vacancies, one in each face and as close as they can be (the sheet changes)"], "method": "Plane-wave PAW DFT in our DFT code, with a smooth cutoff about 480 eV, Gaussian smearing of 0.01 eV, a dipole correction and a search for lower electronic states at each minimum and top. Structures, and every value that names no other method, are from r²SCAN+rVV10 on Γ alone, at its own lattice constant. The values of HSE06+rVV10, rev-vdW-DF2, RPBE are single points at those structures, and not their own minima or saddles. HSE06's rVV10 has our DFT code's own fitted damping. RPBE has no dispersion. Each value under energies includes the change that r²SCAN+rVV10 gave on a Γ-centred 3×3 k-mesh. The periodic cell is neutral, with one guest, and the sheet free-standing, with no substrate, metal film or field. Energies are static, with no zero-point or thermal terms, and with collinear spin and no spin–orbit coupling.", "search": "The learned potential PET-MAD-S 1.6 proposed the structures: it dropped the atom on up to ten spots of each face (or of one, where they're alike) and put it at 16 random places in the sheet, all within 2.5 Å of the defect's middle, and relaxed 12 ways through, of which 1 had its minima relaxed in DFT. The minima and tops given here were then relaxed in r²SCAN+rVV10, with every atom free and the cell fixed, the tops by a climbing elastic band. The atom was also dropped into the widest channel in r²SCAN+rVV10 itself. The path is the lowest over all those hops, which may be joined through copies by symmetry. Hops that looked far lower than the highest weren't climbed. No path was tried on which the atom stays behind in place of one of the sheet's, so a lower route may exist.", "lab_check": "The barriers are unchecked, as we found no measured one for a metal's passage through a known opening. Against related measurements, mostly on supported sheets or bulk crystals, r²SCAN+rVV10 missed two of our marks. Taking a top under the free atom's energy plus 0.3 eV as passable, it gave 4 of 5 reported outcomes (3 of them inferred with DFT's help), but not the only one that was blocked, Au at bilayer silica. For K on graphene it gave a binding 46% (0.46 eV) stronger, and a height just over 7% lower, than those on graphite, against marks of 25% and 7%. It met our marks on 6 bond lengths in graphene's holes (1.2% off on average; 4 are EXAFS fits of N-doped carbon powders) and on adatoms' sites and magnetism (5 of 6 right, but not Co's site).", "known_errors": "The search can miss a lower path or minimum. A second one, with other random starts and twice the effort, moved 5 of 58 random cases' barriers by over 0.1 eV: one down by 0.4 eV (53%), and four up by 8 to 14%. Another learned potential led DFT to a barrier over 0.1 eV lower in 2 of 27 (by 4 to 5%), and to such a deeper minimum in 1 of 28 (by 7% of its binding). Cells about twice as large moved 10 barriers by 0.05 eV on average (1.5% of their mean, but 45% of the smallest), and their binding energies by up to 7%, though the cases that depend most on the k-mesh weren't among them. In 4 cases VASP, on the same structures, differed by up to 0.02 eV in the barrier (at most 8%) and up to 0.13 eV in the binding energy (29% of that one).", "definitions": "A minimum counts if the guest has pulled none of the sheet's atoms from its place and lies within 3.3 Å of the defect's axis, or else only where no other was found. A landing is the lowest such one that an atom dropped from that side relaxed into, which can lie within the sheet, or at which the proposed paths stopped at over 2.2 Å from the middle on that side, if the way from there has the same top. A barrier is the path's top over that landing, so it leaves out the energy to get away again afterwards. The binding energy is the free atom's and the empty sheet's, less that of the deepest minimum that counts, which needn't lie on the path. A height is over the sheet's middle plane, as that lies about the atom. The solid metal is fcc Ni.", "empty_sheet": {"cell": "W27Se52", "unstrained_lattice_constant_A": 3.299, "faces_are_alike": true, "widest_straight_channel_radius_to_the_nuclei_A": 1.79, "cell_moment_muB": {"r²SCAN+rVV10": 0.0, "HSE06+rVV10": 0.0, "rev-vdW-DF2": 0.0, "RPBE": 0.0}, "highest_filled_and_lowest_empty_level_from_the_upper_vacuum_eV": {"r²SCAN+rVV10": [-5.39, -4.09], "HSE06+rVV10": [-5.62, -3.93]}, "about": "This is the lowest form that was found from starts near the plain cut. One whose atoms have hopped to other sites could be lower.", "largest_move_as_the_opening_relaxed_A": 0.29}, "free_atom_moment_muB": {"r²SCAN+rVV10": 2.0, "HSE06+rVV10": 2.0, "rev-vdW-DF2": 2.0, "RPBE": 2.0}, "energies": {"barrier_from_above_eV": {"r²SCAN+rVV10": 1.93, "HSE06+rVV10": 2.23, "rev-vdW-DF2": 1.93, "RPBE": 2.15}, "binding_energy_eV": {"r²SCAN+rVV10": 3.95, "HSE06+rVV10": 3.21, "rev-vdW-DF2": 4.15, "RPBE": 3.35}, "top_over_the_free_atom_eV": {"r²SCAN+rVV10": -2.01, "HSE06+rVV10": -0.98, "rev-vdW-DF2": -2.22, "RPBE": -1.2}, "deepest_minimum_over_the_solid_metal_eV": {"r²SCAN+rVV10": 0.9}, "top_over_the_solid_metal_eV": {"r²SCAN+rVV10": 2.83}, "deepest_minimum_over_an_adatom_on_the_perfect_sheet_eV": {"r²SCAN+rVV10": -1.35, "HSE06+rVV10": -1.43, "rev-vdW-DF2": -1.37, "RPBE": -1.34}, "top_over_an_adatom_on_the_perfect_sheet_eV": {"r²SCAN+rVV10": 0.58, "HSE06+rVV10": 0.81, "rev-vdW-DF2": 0.56, "RPBE": 0.81}}, "agreement": {"barrier_from_above": "The 4 functionals span 0.30 eV (16% of r²SCAN+rVV10's value), and agree on the sign.", "binding_energy": "The 4 functionals span 0.94 eV (24% of r²SCAN+rVV10's value), and agree on the sign.", "top_over_the_free_atom": "The 4 functionals span 1.24 eV (62% of r²SCAN+rVV10's value), and agree on the sign."}, "rates": {"about": "log₁₀ of the passages a second of an atom at the upper landing, by Arrhenius's law with an assumed, and not calculated, attempt frequency of 10¹³ per second. It leaves out getting away on the far side, and the atom's leaving by easier ways.", "at_100_C": {"r²SCAN+rVV10": -13.1, "HSE06+rVV10": -17.1, "rev-vdW-DF2": -13.1, "RPBE": -16.0, "spread_in_decades": 4.1}, "at_400_C": {"r²SCAN+rVV10": -1.4, "HSE06+rVV10": -3.7, "rev-vdW-DF2": -1.4, "RPBE": -3.1, "spread_in_decades": 2.2}}, "landing_from_above": {"height_A": 1.8, "nearest_neighbours_A": {"W": [2.46, 2.46, 2.46]}, "guest_hirshfeld_moment_muB": 0.0, "guest_bader_charge_e": -0.07, "largest_move_of_a_sheet_atom_A": 0.07, "cell_moment_muB": {"r²SCAN+rVV10": 0.0, "HSE06+rVV10": 0.0, "rev-vdW-DF2": 0.0, "RPBE": 0.0}, "highest_filled_and_lowest_empty_level_from_the_upper_vacuum_eV": {"r²SCAN+rVV10": [-5.26, -3.94], "HSE06+rVV10": [-5.48, -3.76]}}, "top_of_the_path": {"height_A": -0.82, "nearest_neighbours_A": {"W": [2.25, 2.25, 2.25]}, "guest_hirshfeld_moment_muB": 0.0, "guest_bader_charge_e": -0.56, "sheet_bonds_opened": ["W–W from 2.80 to 3.65 Å", "W–W from 2.80 to 3.65 Å", "W–W from 2.81 to 3.65 Å"], "largest_move_of_a_sheet_atom_A": 0.49, "cell_moment_muB": {"r²SCAN+rVV10": 0.0, "HSE06+rVV10": 0.0, "rev-vdW-DF2": 0.0, "RPBE": 0.0}, "highest_filled_and_lowest_empty_level_from_the_upper_vacuum_eV": {"r²SCAN+rVV10": [-4.66, -4.38], "HSE06+rVV10": [-5.15, -4.29]}, "energy_of_bending_the_sheet_alone_eV": 2.83}, "path": {"about": "From above to below, in r²SCAN+rVV10, without the finer mesh. Energies count from the landing from above, and the images' include the smearing's entropy.", "steps": [{"minimum_eV": 0.0, "height_A": 1.8, "nearest_neighbours_A": {"W": [2.46, 2.46, 2.46]}}, {"hop": "climbed", "top_eV": 1.9, "images_height_A": [1.8, 1.34, 0.56, -0.12, -0.82, -1.44, -1.8], "images_eV": [0.0, 0.95, 1.78, 1.55, 1.9, 0.67, 0.0], "images_cell_moment_muB": [0, 0, 0, 0, 0, 0, 0], "its_dips_relaxed": [{"minimum_eV": 1.54, "height_A": 0.0, "nearest_neighbours_A": {"W": [2.19, 2.19, 2.19]}}]}, {"minimum_eV": 0.0, "height_A": -1.8, "nearest_neighbours_A": {"W": [2.46, 2.46, 2.46]}}], "crosses_this_far_from_the_axis_A": 0.0}, "structures": {"about": "Cartesian positions in Å, from r²SCAN+rVV10, of the guest and of 24 of the sheet's atoms about its way.", "cell": [[14.846, 8.572, 0.0], [-14.846, 8.572, 0.0], [0.0, 0.0, 17.0]], "empty": ["W 3.25 -1.87 0.00", "W 1.40 0.81 0.00", "Se 3.16 0.02 1.65", "Se 3.16 0.02 -1.65", "W 4.89 0.95 0.00", "W -1.40 0.81 0.00", "W -3.27 3.76 0.00", "Se -1.59 2.73 1.65", "Se -1.59 2.73 -1.65", "W 0.00 3.75 0.00", "Se 1.59 2.73 1.65", "Se 1.59 2.73 -1.65", "W 3.27 3.76 0.00", "W -1.62 -4.71 0.00", "W -3.25 -1.87 0.00", "Se -1.56 -2.74 1.65", "Se -1.56 -2.74 -1.65", "W 1.62 -4.71 0.00", "W 0.00 -1.62 0.00", "Se 1.56 -2.74 1.65", "Se 1.56 -2.74 -1.65", "W -4.89 0.95 0.00", "Se -3.16 0.02 1.65", "Se -3.16 0.02 -1.65"], "landing_from_above": ["Ni 0.00 0.00 1.80", "W 3.25 -1.88 0.01", "W 1.46 0.84 0.01", "Se 3.19 0.01 1.67", "Se 3.18 0.01 -1.66", "W 4.90 0.95 0.00", "W -1.46 0.84 0.01", "W -3.27 3.77 0.00", "Se -1.61 2.76 1.66", "Se -1.60 2.75 -1.66", "W 0.00 3.76 0.01", "Se 1.61 2.76 1.67", "Se 1.60 2.75 -1.66", "W 3.27 3.77 0.00", "W -1.63 -4.72 0.00", "W -3.25 -1.88 0.01", "Se -1.58 -2.77 1.67", "Se -1.58 -2.76 -1.66", "W 1.63 -4.72 0.00", "W 0.00 -1.69 0.01", "Se 1.58 -2.77 1.67", "Se 1.58 -2.76 -1.66", "W -4.90 0.95 0.00", "Se -3.19 0.01 1.66", "Se -3.18 0.01 -1.66"], "top_of_the_path": ["Ni 0.00 0.00 -0.84", "W 3.23 -1.86 -0.03", "W 1.82 1.05 -0.04", "Se 3.27 0.00 1.69", "Se 3.32 0.02 -1.72", "W 4.97 0.93 0.00", "W -1.82 1.05 -0.04", "W -3.29 3.83 0.00", "Se -1.64 2.83 1.69", "Se -1.68 2.87 -1.72", "W 0.00 3.73 -0.03", "Se 1.64 2.83 1.69", "Se 1.68 2.87 -1.72", "W 3.29 3.83 0.00", "W -1.68 -4.76 0.00", "W -3.23 -1.86 -0.03", "Se -1.63 -2.83 1.69", "Se -1.64 -2.88 -1.72", "W 1.68 -4.77 0.00", "W 0.00 -2.11 -0.04", "Se 1.63 -2.83 1.69", "Se 1.64 -2.88 -1.72", "W -4.97 0.93 0.00", "Se -3.27 0.00 1.69", "Se -3.32 0.02 -1.72"]}, "run_times": ["relaxation with r²SCAN+rVV10 in our DFT code (3 atoms): 8 s on 8 vCPUs (AMD EPYC).", "starting structures, relaxed by the learned potential PET-MAD-S 1.6 (79 atoms): 44 s on 4 vCPUs (AMD EPYC).", "r²SCAN+rVV10 relaxations in our DFT code, with searches for lower electronic states, 19 runs (79 to 80 atoms): 139 to 778 s each on 16 vCPUs (AMD EPYC).", "a search for resting places and paths, by the learned potential PET-MAD-S 1.6 (80 atoms): 1,328 s on 8 vCPUs (AMD EPYC).", "r²SCAN+rVV10 climbing elastic band in our DFT code, with a search for lower electronic states at its top (80 atoms): 2,359 s on 16 vCPUs (AMD EPYC).", "single points in our DFT code, with searches for lower electronic states, by r²SCAN+rVV10, rev-vdW-DF2, RPBE, 4 runs (1 to 80 atoms): 107 to 6,554 s each on 16 vCPUs (AMD EPYC).", "HSE06+rVV10 single point in our DFT code, started from r²SCAN+rVV10's, with searches for lower electronic states, 4 runs (1 to 80 atoms): 30 to 166 s each on one H200.", "single points in our DFT code, with searches for lower electronic states, by r²SCAN+rVV10 (79 atoms): 551 s on 16 vCPUs (AMD EPYC).", "r²SCAN+rVV10 relaxation of the solid metal in our DFT code (1 atoms): 8 s on 8 vCPUs (AMD EPYC)."]}